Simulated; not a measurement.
{"formula": "Fe3Ni2Pd3", "space_group": "Pmmm", "property": "electric field gradients and quadrupole couplings", "method": {"name": "r²SCAN", "program": "our DFT code", "known_error": "In our tests on 74 crystals, none a known magnet or with a U, 83 quadrupole couplings lay typically 10% from the measured ones, but small ones can be far off, and in four salts with nearly degenerate d orbitals Fe's Mössbauer splittings were mostly 1.6 to 3 times too large."}, "notes": ["The gradients are for atoms at rest. Vzz is the tensor's principal value of largest size. A coupling is the size of eQVzz/h, for the isotope's tabulated quadrupole moment Q (Stone, IAEA, INDC(NDS)-0833, 2021). A site's number counts its element's sites in the structure's order.", "The gradient at Ni is less sure than the known error says. In our repeats of gradients over 0.3 × 10²¹ V/m² that passed our other checks, our DFT code's and VASP's sizes differed by over a quarter at 17 of 48 sites of Ni and 12 of 44 of Ir, against 4% of all others.", "The gradients are those of the magnetic state, whose order, uneven filling of the orbitals or slight distortion can give a site a gradient or an asymmetry that the structure's symmetry forbids. Where it makes a site's atoms differ, the largest is given. An NQR line leaves out the hyperfine field of that order, which would split it.", "The remaining notes are on the crystal's structure and ground state.", "r²SCAN puts the magnetic metals Cr, Fe and Co too low in energy beside many of their compounds, so one that has been made can seem unstable, most of all where that element is among its competing phases.", "r²SCAN can give a metal moments that are too large, or that the real one lacks, and can choose the wrong order."], "caution": "Some of these results are doubtful; see the notes after them.", "structure": {"cell": {"a": 3.629, "b": 3.752, "c": 7.568}, "sites": [["Fe", "1a", 0, 0, 0], ["Fe", "1c", 0, 0, 0.5], ["Fe", "1f", 0.5, 0.5, 0], ["Ni", "2r", 0, 0.5, 0.2412], ["Pd", "1h", 0.5, 0.5, 0.5], ["Pd", "2s", 0.5, 0, 0.2435]], "relaxed_in": "r²SCAN", "starting_structure": "a calculated one from the Alexandria database"}, "values": {"sites": {"Fe1": {"Vzz_1e21_V_per_m2": 3.43, "asymmetry": 0.34}, "Fe2": {"Vzz_1e21_V_per_m2": -0.98, "asymmetry": 0.5}, "Fe3": {"Vzz_1e21_V_per_m2": 1.33, "asymmetry": 0.57}, "Ni": {"Vzz_1e21_V_per_m2": -1.19, "asymmetry": 0.24, "Vzz_axis": "along a", "isotope": "61Ni", "quadrupole_coupling_size_MHz": 4.66, "highest_NQR_line_MHz": 2.35}, "Pd1": {"Vzz_1e21_V_per_m2": -4.65, "asymmetry": 0.92, "isotope": "105Pd", "quadrupole_coupling_size_MHz": 74.2, "highest_NQR_line_MHz": 19.9}, "Pd2": {"Vzz_1e21_V_per_m2": -1.87, "asymmetry": 0.77, "isotope": "105Pd", "quadrupole_coupling_size_MHz": 29.8, "highest_NQR_line_MHz": 8.18}}}, "ground_state": {"method": "r²SCAN", "program": "our DFT code", "energy_above_hull_meV_per_atom": 39, "magnetic_order": "ferromagnetic"}, "notes_on_the_results": {"notes": ["By Löwdin's projections, Ni's d orbitals hold 8.81 electrons, and dxy + dx²−y² − (dxz + dyz)/2 − dz² is −0.01, with z along the axis of Vzz. These counts move charge from anions to cations, so they compare only between sites with like neighbours, and to about 0.03 electron. A positive imbalance makes Vzz more positive, but uneven p orbitals, which aren't counted, often outweigh it.", "The gradient at Pd1 and Pd2 is what is left of large parts that cancel. In our repeats of gradients over 0.3 × 10²¹ V/m² that passed our other checks, our DFT code's and VASP's sizes differed by over a quarter at 3 of 36 sites of Pd and 12 of 55 of Pt.", "At Fe1, Fe2, Fe3, Pd1 and Pd2, a coarser mesh of k-points may change the gradient by up to a quarter, or by 0.04 × 10²¹ V/m² where it is small.", "Where the asymmetry is near 1, Vzz's sign and axis say little."]}, "run_times": {"this_property": ["Our DFT code, r²SCAN single point with electric field gradients, 2 runs (8 atoms, spin-polarised): 83 s (1,728 k-points) and 2.4 min (3,808 k-points) on 16 vCPUs (AMD EPYC).", "Our DFT code, r²SCAN single point (8 atoms, 880 k-points, spin-polarised): 51 s on 16 vCPUs (AMD EPYC).", "Together these used 74 vCPU-minutes."]}}